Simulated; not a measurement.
{"formula": "V3InC", "space_group": "Cmcm", "property": "relaxed structure and formation energy", "method": {"name": "r²SCAN", "program": "dft", "known_error": "On magnetic metals in our tests, it missed measured formation enthalpies by 0.08 eV per atom and volumes by 2% on average. Its competing phases and elements may have used any of our builds. Put on one zero, their energies agreed within 0.13 meV per atom in nine of ten, but about one magnetic run in fifty ended in another state."}, "notes": ["The hull is built from a list of measured and predicted phases of these elements, in the same method. Most of those were relaxed by a learned potential and then loosely by DFT, which in a few left the potential's cell as it was.", "In our tests the cohesive energies of 22 transition metals missed by 0.4 eV per atom on average, and a compound carries its elements' errors in proportion.", "The states at the Fermi level are averaged over about 0.1 eV.", "A label such as V1 counts that element's sites, in the structure's order.", "Our list of phases has no other structure of this formula, so none was compared.", "r²SCAN can give a metal moments that are too large, or that the real one lacks, and can choose the wrong order."], "values": {"formation_energy_eV_per_atom": -0.279, "energy_above_hull_meV_per_atom": 94, "cohesive_energy_eV_per_atom": 5.08, "band_gap_eV": 0.0, "states_at_fermi_level_per_eV_per_atom": 0.34, "unenhanced_sommerfeld_coefficient_mJ_per_K2_per_mol_of_atoms": 0.8, "density_g_per_cm3": 6.79, "volume_Å3_per_atom": 13.68, "magnetic_order": "antiferromagnetic", "kind_of_order_is_decided_in_this_method": true, "net_moment_μB_per_formula_unit": 0.0, "dimensions_of_bonding": 3, "is_polar": false, "nearest_neighbours_Å": {"V–C": 1.98, "V–In": 2.76}, "neighbours": {"V1": "2 C at 2.07 Å (168° apart), 10 V (4 at 2.74, 4 at 2.99 and 2 at 3.01 Å) and 3 In (2 at 2.87 and 1 at 3.08 Å)", "V2": "2 C at 1.98 Å (99° apart), 7 V at 2.58 to 3.01 Å and 3 In (1 at 2.76 and 2 at 2.81 Å)", "In": "9 V at 2.76 to 3.08 Å and 2 In at 3.01 Å", "C": "6 V (4 at 1.98 and 2 at 2.07 Å) [CV₆ octahedron, angles 81 to 99°]"}, "lowest_mixture_of_other_formulas": [{"formula": "V2C", "space_group": "Pnma", "share_of_atoms": 0.6, "formation_energy_eV_per_atom": -0.572, "structure_is_by_analogy": true}, {"formula": "V2In5", "space_group": "P4/mbm", "share_of_atoms": 0.28, "formation_energy_eV_per_atom": -0.106, "structure_is_by_analogy": true}, {"formula": "V", "share_of_atoms": 0.12}], "energy_above_that_mixture_meV_per_atom": 94}, "structure": {"cell": {"a": 3.009, "b": 11.046, "c": 8.23}, "sites": [["V", "4c", 0, 0.0198, 0.25], ["V", "8f", 0, 0.3868, 0.0375], ["In", "4c", 0, 0.741, 0.25], ["C", "4a", 0, 0, 0]], "relaxed_in": "r²SCAN", "before_relaxation": {"source": "a guess, made by putting other elements into a known structure and scaling its cell", "space_group": "Cmcm", "cell": {"a": 3.085, "b": 10.626, "c": 8.274}, "sites": [["V", "4c", 0, 0.039, 0.25], ["V", "8f", 0, 0.3725, 0.0394], ["In", "4c", 0, 0.7462, 0.25], ["C", "4a", 0, 0, 0]]}}, "notes_on_the_results": {"notes": ["DFT reaches this structure both by itself and after a learned potential has taken the relaxation's first steps. No distortion of lower symmetry was looked for, except any that an order of spins or orbitals brings, so the crystal may be unstable against one.", "The formation energy is relative to bcc V, tetragonal In and graphite.", "The V₂C in the mixture lies 9 meV per atom below a measured form, which is in space group Pbcn (COD 1533881)."]}, "run_times": {"relaxation_and_ground_state": ["The learned potential PET-OMat, first guess at the structure, which DFT may not use (10 atoms): 7 s on 4 vCPUs (Intel Xeon).", "r²SCAN single point, 6 runs (10 atoms): from 12 s (80 k-points, spin-polarised) to 22 s (648 k-points) on 4 vCPUs (AMD EPYC), summing to 96 s.", "r²SCAN single point, 23 runs (spin-polarised): from 11 s to 28 s (both of those: 10 atoms, 432 k-points, light settings) on 16 vCPUs (AMD EPYC), summing to 7.6 min.", "r²SCAN relaxation, 5 runs: from 9 s (10 atoms, 288 k-points, 6 steps) to 18 s (20 atoms, 144 k-points, spin-polarised, 6 steps) on 16 vCPUs (AMD EPYC), summing to 72 s.", "r²SCAN single point with band energies (20 atoms, 324 k-points, bands at 174 k-points, spin-polarised): 40 s on 16 vCPUs (AMD EPYC).", "Together these used 2.6 vCPU-hours."]}}